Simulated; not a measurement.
{"material": "GaN/In₀.₁₂₅Al₀.₄₃₇₅Ga₀.₄₃₇₅N on GaN(10−10)", "family": "junctions of wurtzite nitrides and oxides", "design": {"substrate": "GaN", "face": "10-10", "first": "GaN", "second": "In0.125Al0.4375Ga0.4375N"}, "junction": "GaN/In₀.₁₂₅Al₀.₄₃₇₅Ga₀.₄₃₇₅N on GaN(10−10)", "substrate": "GaN", "face": "10-10", "method": "VASP. Each layer is strained to the substrate's lattice and relaxed in r²SCAN+rVV10. Its band edges are HSE06's, plus the shift that spin–orbit coupling gives the valence edge in r²SCAN. A superlattice of the two, relaxed in r²SCAN, lines them up. An alloy's conduction edge is the centre of its lowest unfolded valley.", "check_against_measurements": {"summary": "Against ten measured wurtzite junctions, all with GaN or ZnO as one side, changes in the barrier for holes were worse than predicting none. That comes from ScAlN on GaN, which missed a second-hand value (Jin et al., 2020, as quoted by Lonergan et al., 2026) by 0.79 eV. Our DFT code gives the same barrier within 0.01, and the cause is unchecked. Scandium was left out of these rules after that was seen. The other nine missed by 0.07 on average, where their measured barriers average only 0.11 and none is over 0.25, so they miss the bar too. Of four barriers for electrons, two came out at about half the measured value, and one at over twice it. Larger barriers are unchecked, and the gaps weren't scored.", "properties": {"barrier for electrons": {"bar": "missed, with only four measured junctions against the six needed, which were 0.18 eV off on barriers that average 0.33", "least_change_taken_as_resolved": "0.35 eV"}, "barrier for holes": {"bar": "missed, with an error in a change of 0.25 eV, or 0.09 without one junction with scandium, where predicting no change has 0.17 and the bar is half of that", "least_change_taken_as_resolved": "0.35 eV"}}, "failed": {"barrier for holes, counting one junction with scandium, which was then left out of the family": "an error in a change of 0.25 eV, against a bar of 0.09 and 0.17 for predicting no change"}}, "limits": "The atoms are at rest and the interfaces abrupt. Each layer is taken as coherent and uniform, whether or not it could be grown so. This method's gaps are mostly too small, by up to about 0.3 eV in cubic III–V compounds, 0.5 in cubic II–VI ones and 0.9 in ZnO, so it can close a narrow gap that is really open. An alloy's small cell can split its top valence bands without any strain, which lifts its valence edge. The small cell also mixes the valleys, so the conduction edge can lie 0.3 eV above the cell's lowest level, and is then uncertain by about 0.1.", "definition": "A barrier is the step in energy that a carrier meets in passing from the first layer into the second, as the mean of the superlattice's two interfaces. For electrons it is the second layer's conduction edge less the first's, and for holes the first layer's valence edge less the second's.", "barriers_eV": {"HSE06": {"electrons": 0.087, "holes": 0.21}, "HSE06 with spin–orbit coupling": {"electrons": 0.087, "holes": 0.207}}, "alignment_as_calculated": "of type I, with both carriers in the first layer, though its smaller barrier is near enough to zero for the method's error to change the type", "first_layer": {"material": "GaN", "cell": "four atoms", "unstrained_a_by_Vegards_law_A": 3.182, "mean_strain_in_plane_percent": 0.0, "strain_along_growth_axis_percent": -0.0, "mean_tensile_stress_in_plane_GPa": 0.0, "mean_bond_lengths_A": {"Ga–N": 1.947}, "band_gap_eV": {"HSE06": 3.224, "HSE06 with spin–orbit coupling": 3.222}, "HSE06_valleys_above_conduction_edge_eV": {"Γ": [-0.0], "U": [2.18, 2.18, 2.18], "K": [3.11], "M": [3.15, 3.15, 3.15]}, "r2SCAN_splitting_of_top_two_valence_bands_eV": 0.004, "structure_before_relaxing": {"cell_A": [[5.181, 0.0, 0.0], [0.0, 3.182, 0.0], [0.0, -1.591, 2.756]], "symbols": ["Ga", "N", "Ga", "N"], "positions_A": [[1.295, 0.0, 1.837], [3.238, 0.0, 1.837], [3.886, 1.591, 0.919], [0.648, 1.591, 0.919]]}, "structure_after_relaxing": {"cell_A": [[5.181, 0.0, 0.0], [0.0, 3.182, 0.0], [0.0, -1.591, 2.756]], "symbols": ["Ga", "N", "Ga", "N"], "positions_A": [[1.291, 0.0, 1.837], [3.243, 0.0, 1.837], [3.881, 1.591, 0.919], [0.652, 1.591, 0.919]]}}, "second_layer": {"material": "In0.125Al0.4375Ga0.4375N", "cell": "one special quasirandom structure of 32 atoms", "unstrained_a_by_Vegards_law_A": 3.192, "mean_strain_in_plane_percent": 0.1, "strain_along_growth_axis_percent": -0.05, "mean_tensile_stress_in_plane_GPa": 0.1, "mean_bond_lengths_A": {"Al–N": 1.904, "Ga–N": 1.956, "In–N": 2.098}, "band_gap_eV": {"HSE06": 3.522, "HSE06 with spin–orbit coupling": 3.517}, "HSE06_valleys_above_conduction_edge_eV": {"Γ": [0.0], "U": [1.91, 1.93, 1.93], "K": [2.55], "M": [2.79, 2.8, 2.77]}, "r2SCAN_splitting_of_top_two_valence_bands_by_strain_and_the_cells_low_symmetry_eV": 0.027, "structure_before_relaxing": {"cell_A": [[10.362, 0.0, 0.0], [0.0, 6.364, 0.0], [0.0, -3.182, 5.526]], "symbols": ["Al", "N", "In", "N", "In", "N", "Al", "N", "Al", "N", "Ga", "N", "Ga", "N", "Ga", "N", "Ga", "N", "Al", "N", "Ga", "N", "Ga", "N", "Ga", "N", "Al", "N", "Al", "N", "Al", "N"], "positions_A": [[1.295, 0.0, 1.842], [3.238, 0.0, 1.842], [3.886, 1.591, 0.921], [0.648, 1.591, 0.921], [1.295, -1.591, 4.605], [3.238, -1.591, 4.605], [3.886, 0.0, 3.684], [0.648, 0.0, 3.684], [1.295, 3.182, 1.842], [3.238, 3.182, 1.842], [3.886, 4.773, 0.921], [0.648, 4.773, 0.921], [1.295, 1.591, 4.605], [3.238, 1.591, 4.605], [3.886, 3.182, 3.684], [0.648, 3.182, 3.684], [6.476, 0.0, 1.842], [8.419, 0.0, 1.842], [9.067, 1.591, 0.921], [5.829, 1.591, 0.921], [6.476, -1.591, 4.605], [8.419, -1.591, 4.605], [9.067, 0.0, 3.684], [5.829, 0.0, 3.684], [6.476, 3.182, 1.842], [8.419, 3.182, 1.842], [9.067, 4.773, 0.921], [5.829, 4.773, 0.921], [6.476, 1.591, 4.605], [8.419, 1.591, 4.605], [9.067, 3.182, 3.684], [5.829, 3.182, 3.684]]}, "structure_after_relaxing": {"cell_A": [[10.362, 0.0, 0.0], [0.0, 6.364, 0.0], [0.0, -3.182, 5.526]], "symbols": ["Al", "N", "In", "N", "In", "N", "Al", "N", "Al", "N", "Ga", "N", "Ga", "N", "Ga", "N", "Ga", "N", "Al", "N", "Ga", "N", "Ga", "N", "Ga", "N", "Al", "N", "Al", "N", "Al", "N"], "positions_A": [[1.229, -0.006, 1.853], [3.134, -0.089, 1.947], [3.917, 1.595, 0.965], [0.588, 1.584, 1.061], [1.271, -1.602, 4.594], [3.383, -1.559, 4.484], [3.908, 0.006, 3.664], [0.594, 0.1, 3.599], [1.198, 3.182, 1.858], [3.094, 3.278, 1.91], [3.84, 4.773, 0.94], [0.618, 4.774, 0.947], [1.275, 1.592, 4.598], [3.26, 1.556, 4.584], [3.915, 3.173, 3.663], [0.537, 3.072, 3.603], [6.527, -0.022, 1.84], [8.471, -0.018, 1.803], [9.047, 1.589, 0.941], [6.027, 1.598, 0.919], [6.522, -1.583, 4.576], [8.497, -1.624, 4.62], [9.035, 0.026, 3.682], [5.834, 0.046, 3.683], [6.546, 3.21, 1.837], [8.499, 3.199, 1.84], [9.068, 4.773, 0.912], [5.828, 4.773, 0.881], [6.473, 1.59, 4.606], [8.379, 1.625, 4.642], [9.028, 3.156, 3.682], [5.887, 3.145, 3.682]]}}, "superlattice_before_relaxing": {"cell_A": [[10.362, 0.0, 0.0], [0.0, 6.364, 0.0], [0.0, 0.0, 22.075]], "symbols": ["Ga", "N", "Ga", "N", "Ga", "N", "Ga", "N", "Ga", "N", "Ga", "N", "Ga", "N", "Ga", "N", "Ga", "N", "Ga", "N", "Ga", "N", "Ga", "N", "Ga", "N", "Ga", "N", "Ga", "N", "Ga", "N", "Ga", "N", "Ga", "N", "Ga", "N", "Ga", "N", "Ga", "N", "Ga", "N", "Ga", "N", "Ga", "N", "Ga", "N", "Ga", "N", "Ga", "N", "Ga", "N", "Ga", "N", "Ga", "N", "Ga", "N", "Ga", "N", "Al", "N", "In", "N", "In", "N", "Al", "N", "Al", "N", "Ga", "N", "Ga", "N", "Ga", "N", "Ga", "N", "Al", "N", "Ga", "N", "Ga", "N", "Ga", "N", "Al", "N", "Al", "N", "Al", "N", "Al", "N", "In", "N", "In", "N", "Al", "N", "Al", "N", "Ga", "N", "Ga", "N", "Ga", "N", "Ga", "N", "Al", "N", "Ga", "N", "Ga", "N", "Ga", "N", "Al", "N", "Al", "N", "Al", "N"], "positions_A": [[1.291, 0.0, 1.837], [3.243, -0.0, 1.837], [3.881, 1.591, 0.919], [0.652, 1.591, 0.919], [1.291, 4.773, 4.593], [3.243, 4.773, 4.593], [3.881, 6.364, 3.674], [0.652, 0.0, 3.674], [1.291, 3.182, 7.348], [3.243, 3.182, 7.348], [3.881, 4.773, 6.43], [0.652, 4.773, 6.43], [1.291, 1.591, 10.104], [3.243, 1.591, 10.104], [3.881, 3.182, 9.185], [0.652, 3.182, 9.186], [1.291, 3.182, 1.837], [3.243, 3.182, 1.837], [3.881, 4.773, 0.919], [0.652, 4.773, 0.919], [1.291, 1.591, 4.593], [3.243, 1.591, 4.593], [3.881, 3.182, 3.674], [0.652, 3.182, 3.674], [1.291, 0.0, 7.348], [3.243, -0.0, 7.348], [3.881, 1.591, 6.43], [0.652, 1.591, 6.43], [1.291, 4.773, 10.104], [3.243, 4.773, 10.104], [3.881, 6.364, 9.185], [0.652, -0.0, 9.186], [6.472, 0.0, 1.837], [8.424, -0.0, 1.837], [9.062, 1.591, 0.919], [5.833, 1.591, 0.919], [6.472, 4.773, 4.593], [8.424, 4.773, 4.593], [9.062, 6.364, 3.674], [5.833, 0.0, 3.674], [6.472, 3.182, 7.348], [8.424, 3.182, 7.348], [9.062, 4.773, 6.43], [5.833, 4.773, 6.43], [6.472, 1.591, 10.104], [8.424, 1.591, 10.104], [9.062, 3.182, 9.185], [5.833, 3.182, 9.186], [6.472, 3.182, 1.837], [8.424, 3.182, 1.837], [9.062, 4.773, 0.919], [5.833, 4.773, 0.919], [6.472, 1.591, 4.593], [8.424, 1.591, 4.593], [9.062, 3.182, 3.674], [5.833, 3.182, 3.674], [6.472, 0.0, 7.348], [8.424, -0.0, 7.348], [9.062, 1.591, 6.43], [5.833, 1.591, 6.43], [6.472, 4.773, 10.104], [8.424, 4.773, 10.104], [9.062, 6.364, 9.185], [5.833, -0.0, 9.186], [1.229, 6.358, 12.876], [3.134, 6.275, 12.969], [3.917, 1.595, 11.987], [0.588, 1.584, 12.084], [1.271, 4.762, 15.617], [3.383, 4.805, 15.507], [3.908, 0.006, 14.687], [0.594, 0.1, 14.622], [1.198, 3.182, 12.881], [3.094, 3.278, 12.932], [3.84, 4.773, 11.963], [0.618, 4.774, 11.969], [1.275, 1.592, 15.621], [3.26, 1.556, 15.607], [3.915, 3.173, 14.685], [0.537, 3.072, 14.626], [6.527, 6.342, 12.863], [8.471, 6.346, 12.825], [9.047, 1.589, 11.964], [6.027, 1.598, 11.942], [6.522, 4.781, 15.599], [8.497, 4.74, 15.642], [9.035, 0.026, 14.705], [5.834, 0.046, 14.705], [6.546, 3.21, 12.86], [8.499, 3.199, 12.863], [9.068, 4.773, 11.934], [5.828, 4.773, 11.904], [6.473, 1.59, 15.629], [8.379, 1.625, 15.664], [9.028, 3.156, 14.704], [5.887, 3.145, 14.704], [1.229, 3.176, 18.402], [3.134, 3.093, 18.495], [3.917, 4.777, 17.514], [0.588, 4.766, 17.61], [1.271, 1.58, 21.143], [3.383, 1.623, 21.033], [3.908, 3.188, 20.213], [0.594, 3.282, 20.148], [1.198, 0.0, 18.407], [3.094, 0.096, 18.458], [3.84, 1.591, 17.489], [0.618, 1.592, 17.495], [1.275, 4.774, 21.147], [3.26, 4.738, 21.133], [3.915, 6.355, 20.212], [0.537, 6.254, 20.152], [6.527, 3.16, 18.389], [8.471, 3.164, 18.351], [9.047, 4.771, 17.49], [6.027, 4.78, 17.468], [6.522, 1.599, 21.125], [8.497, 1.558, 21.168], [9.035, 3.208, 20.231], [5.834, 3.228, 20.232], [6.546, 0.028, 18.386], [8.499, 0.017, 18.389], [9.068, 1.591, 17.46], [5.828, 1.591, 17.43], [6.473, 4.772, 21.155], [8.379, 4.807, 21.19], [9.028, 6.338, 20.23], [5.887, 6.327, 20.231]]}, "superlattice_after_relaxing": {"cell_A": [[10.362, 0.0, 0.0], [0.0, 6.364, 0.0], [0.0, 0.0, 22.075]], "symbols": ["Ga", "N", "Ga", "N", "Ga", "N", "Ga", "N", "Ga", "N", "Ga", "N", "Ga", "N", "Ga", "N", "Ga", "N", "Ga", "N", "Ga", "N", "Ga", "N", "Ga", "N", "Ga", "N", "Ga", "N", "Ga", "N", "Ga", "N", "Ga", "N", "Ga", "N", "Ga", "N", "Ga", "N", "Ga", "N", "Ga", "N", "Ga", "N", "Ga", "N", "Ga", "N", "Ga", "N", "Ga", "N", "Ga", "N", "Ga", "N", "Ga", "N", "Ga", "N", "Al", "N", "In", "N", "In", "N", "Al", "N", "Al", "N", "Ga", "N", "Ga", "N", "Ga", "N", "Ga", "N", "Al", "N", "Ga", "N", "Ga", "N", "Ga", "N", "Al", "N", "Al", "N", "Al", "N", "Al", "N", "In", "N", "In", "N", "Al", "N", "Al", "N", "Ga", "N", "Ga", "N", "Ga", "N", "Ga", "N", "Al", "N", "Ga", "N", "Ga", "N", "Ga", "N", "Al", "N", "Al", "N", "Al", "N"], "positions_A": [[1.287, -0.019, 1.869], [3.247, -0.007, 1.823], [3.929, 1.594, 0.949], [0.599, 1.59, 1.068], [1.291, 4.773, 4.619], [3.243, 4.774, 4.579], [3.882, 6.361, 3.665], [0.652, -0.012, 3.702], [1.291, 3.187, 7.359], [3.244, 3.196, 7.322], [3.886, 4.774, 6.406], [0.647, 4.773, 6.446], [1.246, 1.592, 10.086], [3.182, 1.592, 9.945], [3.88, 3.201, 9.155], [0.644, 3.201, 9.191], [1.287, 3.199, 1.868], [3.246, 3.187, 1.834], [3.884, 4.768, 0.89], [0.656, 4.772, 0.891], [1.288, 1.591, 4.602], [3.244, 1.59, 4.583], [3.882, 3.185, 3.67], [0.651, 3.194, 3.701], [1.29, -0.004, 7.359], [3.244, -0.012, 7.321], [3.88, 1.592, 6.423], [0.653, 1.592, 6.444], [1.282, 4.774, 10.141], [3.245, 4.778, 10.127], [3.88, 6.35, 9.152], [0.643, -0.018, 9.191], [6.477, -0.018, 1.821], [8.422, -0.016, 1.834], [9.028, 1.587, 0.919], [5.874, 1.591, 0.92], [6.474, 4.774, 4.591], [8.423, 4.772, 4.601], [9.063, 6.36, 3.674], [5.834, -0.004, 3.661], [6.472, 3.184, 7.354], [8.423, 3.183, 7.371], [9.06, 4.773, 6.443], [5.837, 4.774, 6.43], [6.524, 1.593, 10.099], [8.475, 1.594, 10.163], [9.06, 3.194, 9.214], [5.841, 3.185, 9.199], [6.477, 3.2, 1.821], [8.422, 3.198, 1.824], [9.055, 4.777, 0.872], [5.847, 4.773, 0.842], [6.473, 1.591, 4.584], [8.426, 1.592, 4.596], [9.062, 3.186, 3.67], [5.836, 3.187, 3.662], [6.473, -0.0, 7.354], [8.423, -0.0, 7.373], [9.062, 1.591, 6.444], [5.835, 1.592, 6.428], [6.472, 4.774, 10.139], [8.435, 4.771, 10.188], [9.06, 6.353, 9.218], [5.842, 0.001, 9.2], [1.241, 6.373, 12.846], [3.137, 6.287, 12.982], [3.866, 1.593, 11.93], [0.641, 1.587, 11.948], [1.269, 4.764, 15.585], [3.385, 4.805, 15.519], [3.912, 0.01, 14.696], [0.596, 0.115, 14.592], [1.211, 3.171, 12.852], [3.1, 3.268, 12.937], [3.84, 4.778, 11.996], [0.619, 4.776, 11.994], [1.28, 1.592, 15.611], [3.262, 1.556, 15.618], [3.919, 3.169, 14.692], [0.541, 3.061, 14.598], [6.522, 6.36, 12.883], [8.475, 6.36, 12.826], [9.079, 1.593, 11.962], [5.982, 1.597, 11.951], [6.521, 4.779, 15.606], [8.504, 4.74, 15.634], [9.037, 0.031, 14.702], [5.837, 0.049, 14.724], [6.541, 3.191, 12.88], [8.502, 3.185, 12.873], [9.079, 4.77, 11.975], [5.816, 4.772, 11.984], [6.475, 1.59, 15.64], [8.381, 1.625, 15.659], [9.031, 3.151, 14.704], [5.889, 3.14, 14.722], [1.23, 3.168, 18.395], [3.133, 3.074, 18.523], [3.902, 4.774, 17.538], [0.601, 4.766, 17.596], [1.303, 1.58, 21.161], [3.426, 1.627, 21.174], [3.908, 3.171, 20.242], [0.593, 3.263, 20.141], [1.2, 0.007, 18.4], [3.095, 0.108, 18.486], [3.845, 1.589, 17.496], [0.618, 1.592, 17.482], [1.282, 4.773, 21.106], [3.257, 4.735, 21.112], [3.911, 6.371, 20.244], [0.538, 6.274, 20.146], [6.525, 3.159, 18.386], [8.472, 3.164, 18.325], [9.055, 4.77, 17.475], [6.016, 4.778, 17.47], [6.468, 1.595, 21.137], [8.444, 1.554, 21.108], [9.03, 3.197, 20.2], [5.823, 3.223, 20.221], [6.543, 0.027, 18.383], [8.5, 0.016, 18.362], [9.069, 1.591, 17.445], [5.83, 1.59, 17.433], [6.466, 4.771, 21.123], [8.361, 4.807, 21.103], [9.024, 6.345, 20.196], [5.873, 6.328, 20.219]]}, "run_times": ["r²SCAN+rVV10 relaxation of a strained layer in VASP, 2 runs (4 to 32 atoms): 87 to 3,381 s each on 16 vCPUs (AMD EPYC, Intel Xeon).", "r²SCAN and HSE06 levels of a strained layer in VASP, 2 runs (4 to 32 atoms): 257 to 1,320 s each on 16 vCPUs (AMD EPYC).", "r²SCAN levels of a strained layer, without and with spin–orbit coupling, in VASP, 2 runs (4 to 32 atoms): 47 to 1,106 s each on 16 vCPUs (AMD EPYC).", "r²SCAN relaxation of the superlattice in VASP (128 atoms): 2,168 s on 60 vCPUs (AMD EPYC)."]}